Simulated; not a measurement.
{"formula": "SrCa3S4", "space_group": "Cmmm", "property": "refractive index and optical absorption", "method": {"name": "r²SCAN by independent particles, moved to HSE06's gap, without excitons, local fields, phonons or spin–orbit coupling", "program": "dft", "known_error": "In our tests on 54 crystals with direct gaps over 1.2 eV, it missed the refractive index measured below the gap by 3% on average, while Abbe numbers were about a quarter too high, and absorption near the edge was often only half the measured."}, "notes": ["The onsets share the error of HSE06's gap. In our tests on 150 semiconductors to which it gave 1 to 4 eV, HSE06 missed the measured gap by 0.3 eV on average, and was up to about 1 eV too narrow in ionic ones.", "The remaining notes are on the crystal's structure and ground state.", "The gap in r²SCAN is typically 20 to 30% too narrow, by our tests."], "values": {"refractive_index_at_long_wavelengths": 2.11, "electronic_permittivity": 4.47, "refractive_index_at_589_nm": 2.19, "birefringence_at_long_wavelengths": 0.001, "birefringence_at_589_nm": 0.001, "abbe_number": 19, "onset_of_direct_absorption_at_1_per_μm_eV": 4.1, "onset_above_band_gap_eV": 0.7, "onset_of_direct_absorption_at_10_per_μm_eV": 4.25, "direct_absorption_at_589_nm_per_μm": 0, "efficiency_of_an_ideal_solar_cell_0.5_μm_thick_by_direct_absorption_percent": 0.0}, "structure": {"cell": {"a": 8.187, "b": 11.575, "c": 4.09}, "sites": [["Sr", "2a", 0, 0, 0], ["Ca", "2b", 0.5, 0, 0], ["Ca", "4f", 0.25, 0.25, 0.5], ["S", "4h", 0.259, 0, 0.5], ["S", "4i", 0, 0.2545, 0]], "relaxed_in": "r²SCAN", "starting_structure": "a calculated one from the Alexandria database"}, "ground_state": {"method": "r²SCAN", "program": "dft", "energy_above_hull_meV_per_atom": 15, "magnetic_order": "none"}, "notes_on_the_results": {"notes": ["Every transition is moved up by 0.59 eV, which makes the least direct gap 3.41 eV, as in HSE06. That is also its band gap, to within 0.02 eV.", "The transition across r²SCAN's least direct gap, at Γ, is weak: its Kane energy 2|p|²/m is 0.02 eV, as a mean over polarisations (0.05 along a, 0.00 along b and 0.02 along c). That is summed over the 3 transitions within about 0.03 eV of the lowest. The first transition at that point whose mean Kane energy is 1 eV or more lies 0.74 eV higher.", "Direct absorption that is under 1 per μm, but can still matter in a thick piece, begins at the least direct gap of 3.41 eV.", "The polarisations' onsets lie close together: their spread, from where one reaches 1 per μm to where all do, is 0.04 eV.", "Up to 10 eV, the mean ε₂, smoothed, has a peak of 6.9 at 7.3 eV."]}, "run_times": {"this_property": ["HSE06 single point with band energies (8 atoms, 54 k-points, bands at 1 k-point): 21 s on 16 vCPUs (Intel Xeon).", "r²SCAN single point with independent-particle optics, 2 runs (8 atoms, 96 k-points): 10 s (1 k-point for the optics, 37 empty bands) and 2.6 min (57 empty bands) on 4 vCPUs (AMD EPYC).", "Together these used 17 vCPU-minutes."]}}